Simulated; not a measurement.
{"formula": "Cs2AgF4", "space_group": "Cmce", "property": "relaxed structure and ground state", "method": {"name": "PBEsol", "program": "VASP 6.6.1", "in_general": "The crystal is relaxed with density functional theory in VASP, a plane-wave PAW code, using PBEsol, a GGA functional, with spin. DFT starts from a learned potential's guess (PET-MAD or PET-OMat) where that lies near the starting structure, and from the starting structure too where the guess goes far. A few collinear magnetic orders are tried wherever a moment survives, and the relaxation keeps the starting symmetry unless such an order lowers it. All this is at 0 K, for perfectly ordered crystals, without zero-point energy, spin–orbit coupling, a Hubbard U or long-range dispersion forces. VASP gives the energies, forces and stresses, and our own optimiser moves the atoms and the cell, with the stress corrected for the finite cutoff.", "caveats": ["An early structure has it in I4/mmm. This is the accepted orthorhombic one, with long and short Ag–F bonds in each layer."]}, "values": {"volume_Å3_per_atom": 20.72, "density_g_per_cm3": 5.15, "formation_energy_eV_per_atom": -2.103, "band_gap_eV": 0.43, "least_direct_gap_eV": 0.44, "magnetic_order": "antiferromagnetic", "net_spin_moment_μB_per_formula_unit": 0.0, "largest_atomic_spin_moment_μB": 0.44}, "structure": {"cell": {"a": 14.21, "b": 6.391, "c": 6.389}, "sites": [["Cs", "8d", 0.3574, 0, 0], ["Ag", "4a", 0, 0, 0], ["F", "8d", 0.1506, 0, 0], ["F", "8f", 0, 0.2338, 0.2338]], "relaxed_in": "PBEsol", "starting_structure": "a calculated one from the Materials Project", "before_relaxation": {"space_group": "Cmce", "cell": {"a": 14.291, "b": 6.435, "c": 6.434}, "sites": [["Cs", "8d", 0.3566, 0, 0], ["Ag", "4a", 0, 0, 0], ["F", "8d", 0.1494, 0, 0], ["F", "8f", 0, 0.2325, 0.2307]]}}, "notes_on_the_results": {"notes": ["Relaxed Cs₂AgF₄: space group Cmce, 14 atoms in the primitive cell, 20.72 Å³ per atom, 5.15 g/cm³", "Neighbours: Cs has 9 F (1 at 2.94, 4 at 3.04 and 4 at 3.20 Å). Ag has 6 F (2 at 2.11, 2 at 2.14 and 2 at 2.41 Å) [AgF₆ octahedron, uneven bonds]. F1 has 1 Ag at 2.14 Å and 5 Cs (1 at 2.94 and 4 at 3.20 Å). F2 has 2 Ag at 2.11 and 2.41 Å (180° apart) and 4 Cs at 3.04 Å. The shortest Cs–Ag distance is 3.78 Å.", "DFT ends in this structure both from the starting structure and from a learned potential's guess.", "Formation energy: −2.103 eV per atom, from bcc Cs (space group Im-3m), fcc Ag (space group Fm-3m) and F₂ molecules.", "Magnetism: antiferromagnetic, with no net moment. Spins are opposed in half of the Ag–Ag pairs at 4.52 Å and in half at 6.39 Å. The spins form (001) layers 3.2 Å apart, two up and two down. The pairs that F bridges at over 140° are Ag–F–Ag at 4.52 Å (180°), half opposed. The moments within atomic spheres, whose radii are about 0.4 of each atom's shortest bond and so grow with it, are Ag ±0.44, F1 ±0.10, F2 ±0.10 μB.", "This is the lowest state found from nine collinear starts. On the structure relaxed from parallel spins, rougher runs with fewer k-points give the states these energies in meV per Ag, by the share of Ag–Ag pairs that are opposed: this order (half at 4.54 Å, half at 6.42 Å and none at 7.77 Å), −5.4; half at 4.54 Å, half at 6.42 Å and all at 7.77 Å, −5.1; half at 4.54 Å, half at 6.42 Å and half at 7.77 Å, −4.8; parallel, 0; all at 4.54 Å, none at 6.42 Å and none at 7.77 Å, +23. With each relaxed and with the full k-points, this state lies 5.8 meV per Ag below parallel spins. The list leaves out further states, from +0.9 up.", "Band gap (PBEsol): 0.43 eV, indirect. The least direct gap is 0.44 eV. That is in the zone of the magnetic cell, which is twice as large as the crystal's primitive cell and folds its bands."]}, "run_times": {"this_calculation": ["VASP, PBEsol single point, 11 runs (14 atoms): from 30 s (36 k-points, light settings) to 3.9 min (128 k-points, spin-polarised) on 16 vCPUs, summing to 18 min.", "VASP, PBEsol single point, 8 runs (28 atoms, spin-polarised): from 2.1 min (18 k-points, light settings) to 8.6 min (48 k-points) on 32 vCPUs, summing to 37 min.", "The learned potential PET-OMat, finite-difference Hessian to precondition DFT's relaxation, 3 runs: from 10 s (14 atoms) to 12 s (28 atoms) on 4 vCPUs (AMD EPYC), summing to 33 s.", "VASP, PBEsol relaxation, 2 runs (14 atoms, spin-polarised): 4.2 min (16 k-points, 4 steps) and 14 min (72 k-points, 6 steps) on 16 vCPUs (AMD EPYC).", "VASP, PBEsol relaxation (28 atoms, 48 k-points, spin-polarised, 4 steps): 26 min on 32 vCPUs (AMD EPYC).", "VASP, PBEsol single point with band energies (28 atoms, 48 k-points, bands at 90 k-points, spin-polarised): 28 min on 32 vCPUs (AMD EPYC).", "Together these used 58 vCPU-hours."]}}